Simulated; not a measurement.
{"formula": "Ba2NiGe", "space_group": "R3m", "property": "Bader charges", "method": {"name": "r²SCAN+rVV10, with Bader's analysis of the density", "program": "our DFT code", "known_error": "In our tests on over 100 crystals, our DFT code's and VASP's mean charges of an element differed by 0.01 e in the median, and by about 0.3 e at most, in perchlorates, where our DFT code's match a calculation with all the electrons."}, "notes": ["A Bader charge is not an oxidation state: in a salt it's usually smaller, and in an alloy it also counts how the atoms share the space.", "Our own script averages the atoms' charges, and gives any maximum of the density on a bond between two like atoms of a non-metal or metalloid to those atoms.", "Electrons between the atoms, as in an electride, count as an atom's unless the density has a maximum there."], "structure": {"cell": {"a": 4.296, "c": 26.504}, "sites": [["Ba", "3a", 0, 0, 0], ["Ba", "3a", 0, 0, 0.1609], ["Ni", "3a", 0, 0, 0.4137], ["Ge", "3a", 0, 0, 0.7472]], "relaxed_in": "r²SCAN+rVV10", "starting_structure": "a calculated one from the Alexandria database"}, "values": {"mean_charges_e": {"Ba": 0.8, "Ni": -0.58, "Ge": -1.02}, "mean_basin_volumes_Å3": {"Ba": 46.8, "Ni": 20.4, "Ge": 27.2}}, "ground_state": {"method": "r²SCAN+rVV10", "program": "our DFT code", "energy_above_hull_meV_per_atom": 108, "magnetic_order": "none"}, "run_times": {"this_property": ["Our DFT code, r²SCAN+rVV10 single point with Bader charges (4 atoms, 1,728 k-points): 48 s on 4 vCPUs (AMD EPYC)."]}}